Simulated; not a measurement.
{"formula": "BaVF5", "space_group": "P2_12_12_1", "property": "magnetic ordering temperature, exchange couplings and magnons", "method": {"name": "r²SCAN+U (U = 1 eV on V) fit to collinear orders' energies, with a classical Monte Carlo", "program": "The DFT code and UppASD 6.0.2", "known_error": "On oxides and fluorides with a U it was mostly too low, and came within a quarter of the measured ordering temperature for 7 of 9 in our first test but only 1 of 11 in a second, where it gave 0.1 to 2 times the measured one, and it was far too high for a ferromagnetic iodide."}, "notes": ["These values belong to the calculated collinear order, which may well not be the real one, and another order would have others.", "The couplings are from the energies of collinear orders, with the relaxed crystal held. 15 runs were made, in cells of up to 56 atoms. The k-meshes have 12 to 24 points.", "The magnons are from linear spin-wave theory without anisotropy.", "The Curie–Weiss temperature is much rougher than an ordering temperature, and can have the wrong sign where couplings compete.", "A coupling's neighbours are the number of such pairs that an atom of its first site has, on average.", "With the same couplings, quantum spins S would have mean-field and Curie–Weiss temperatures (S + 1)/S times as large as these classical ones.", "With a U the couplings and magnons may still be too strong. Classical spins order too low, which can hide that in the temperature.", "The remaining notes are on the crystal's structure and ground state.", "In our tests on five chlorides and bromides, the gap in r²SCAN with a U was up to 1.5 eV too narrow. We have tested no fluoride, whose gap may be several eV too narrow.", "r²SCAN+U can choose the wrong magnetic order, or give one to a crystal that really has none."], "structure": {"cell": {"a": 5.07, "b": 5.622, "c": 14.093}, "sites": [["Ba", "4a", 0.2168, 0.1575, 0.1583], ["V", "4a", 0.198, 0.1459, 0.4141], ["F", "4a", -0.0076, 0.8701, 0.0046], ["F", "4a", 0.048, 0.8916, 0.4839], ["F", "4a", 0.0995, 0.6499, 0.1754], ["F", "4a", 0.1464, 0.0742, 0.8289], ["F", "4a", 0.1737, 0.5935, 0.8414]], "relaxed_in": "r²SCAN+U (U = 1 eV on V)", "starting_structure": "a guess, made by putting other elements into another crystal's structure, and relaxing or resizing it with learned potentials"}, "values": {"neel_temperature_K": 3.4, "mean_field_temperature_K": 15, "curie_weiss_temperature_K": -15, "model_keeps_the_order": true, "magnon_bandwidth_meV": 3.8, "fastest_magnon_speed_km_per_s": 1.4, "slowest_magnon_speed_km_per_s": 0.31, "mean_spins_with_what_they_induce_μB": {"V": 2.0}, "chief_couplings": [{"pair": "V–V", "distance_Å": 3.7, "neighbours": 2, "spins": "opposed", "J_meV": -1.89}, {"pair": "V–V", "distance_Å": 5.07, "neighbours": 2, "spins": "parallel", "J_meV": -0.02}, {"pair": "V–V", "distance_Å": 5.67, "neighbours": 2, "spins": "opposed", "J_meV": 0.0}, {"pair": "V–V", "distance_Å": 5.77, "neighbours": 2, "spins": "opposed", "J_meV": -0.05}, {"pair": "V–V", "distance_Å": 7.25, "neighbours": 2, "spins": "parallel", "J_meV": 0.0}]}, "measured": ["Measured on BaVF5 (phase not stated): Curie-Weiss temperature -45 K (magnetic susceptibility).", "Measured on BaVF5 (tetragonal, BaFeF5 type): Néel temperature 20 K.", "Measured on BaVF5 (phase not stated): Néel temperature 20 K (weak ferromagnetic component, magnetisation)."], "ground_state": {"method": "r²SCAN+U", "program": "dft", "energy_above_hull_meV_per_atom": 0, "magnetic_order": "antiferromagnetic"}, "notes_on_the_results": {"notes": ["They are fitted to E = −Σ J e·e over pairs of unit vectors, so a positive J favours parallel spins. There are 7 couplings, out to 7.3 Å, which take in those of longer bonds. Of the couplings, 2 are too small to tell from none, and taken as none. The fit misses the energies by 0.00 meV per spin, where those energies span 3.9 meV per spin.", "All of one atom's couplings add up to: V +3.86 meV. In such a sum each counts as positive where it favours this order. In the model, parallel spins lie 3.9 meV per spin above this order, with the structure held.", "In the model this order is stable against every small turn, so no spiral, canting or other order lies lower."]}, "run_times": {"this_property": ["r²SCAN+U single point, 14 runs (spin-polarised): from 20 s (28 atoms, 24 k-points) to 57 s (56 atoms, 16 k-points) on 16 vCPUs (AMD EPYC), summing to 8.1 min.", "r²SCAN+U single point (28 atoms, 24 k-points, spin-polarised): 65 s on 4 vCPUs (AMD EPYC).", "UppASD, classical Heisenberg Monte Carlo temperature scan with the model's ground state and spin waves (4 spins and 20 couplings per cell, supercells of some thousands of spins): 16 s on 16 vCPUs (Intel Xeon).", "Together these used 2.3 vCPU-hours."]}}